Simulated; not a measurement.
{"formula": "MgHgSn2P4", "space_group": "I-4", "property": "point defect", "of": {"defect": "Mg on Hg's site"}, "method": {"name": "r²SCAN+rVV10 supercell at one k-point, searched from several starting structures in PBEsol, corrected for its size, and set against HSE06's band edges", "program": "VASP 6.6.1, with our DFT code for the band edges and the permittivity, and pydefect 0.10.1 for the correction"}, "notes": ["Charges from +2 to −2 were calculated, in a supercell of 48 atoms whose images lie 10.9 Å apart. There, at one mean-value k-point, away from Γ, VASP relaxed 14 defect structures with PBEsol, and then, with r²SCAN+rVV10, the best at each charge that the defect held. A relaxation stops, often at its first step in the second functional, once it is predicted to gain under 4 meV more in the first or 8 meV in the second, and that gain is counted. One that runs out of steps may have up to 50 meV left. The size correction (after Kumagai and Oba) uses a static permittivity of 13.6 to 13.9 by axis.", "An electron that might trap itself beside it wasn't sought. Only the nearest neighbours are listed, so longer bonds may be left out.", "The remaining notes are on the crystal's structure and ground state.", "Without spin–orbit coupling, a narrow gap in r²SCAN+rVV10 of a compound of Sb, Te, Hg or Tl can be too wide as well as too narrow."], "caution": "Some of these results are doubtful; see the notes after them.", "values": {"host_band_gap_eV": 1.35, "stable_charges": [0], "transition_levels": [], "formation_energy_with_fermi_level_at_valence_band_top_eV": {"0": -0.38}, "formation_energy_with_fermi_level_in_mid_gap_eV": -0.38, "growth_for_these_energies": {"favours_the_defect": "most", "chemical_potentials_from_elements_at_0_K_eV": {"Mg": -1.25, "Hg": 0.0}, "in_equilibrium_with": ["the phases into which the crystal would decompose, in its place", "elemental Hg", "elemental Sn", "solid MgP₄ from the Materials Project", "solid MgSnP₂ from the Materials Project"]}, "opposite_growth": {"chemical_potentials_from_elements_at_0_K_eV": {"Mg": -1.48, "Hg": 0.0}, "in_equilibrium_with": ["the phases into which the crystal would decompose, in its place", "elemental Hg", "elemental Sn", "solid MgP₄ from the Materials Project", "solid SnP from our own calculations"], "adds_to_formation_energy_eV": 0.22}}, "structure": {"cell": {"a": 5.889, "c": 11.505}, "sites": [["Mg", "2a", 0, 0, 0], ["Hg", "2c", 0, 0.5, 0.25], ["Sn", "2b", 0, 0, 0.5], ["Sn", "2d", 0, 0.5, 0.75], ["P", "8g", 0.2457, 0.2527, 0.6237]], "relaxed_in": "r²SCAN+rVV10", "starting_structure": "a calculated one from the Open Quantum Materials Database"}, "ground_state": {"method": "r²SCAN+rVV10", "program": "our DFT code", "energy_above_hull_meV_per_atom": 43, "magnetic_order": "none"}, "notes_on_the_results": {"notes": ["Its formation energy is below zero at every Fermi level, so either the crystal takes up this defect in bulk, or a competing phase that would limit it isn't listed.", "Aligned by the mean electrostatic potential, HSE06's valence-band top lies 0.23 eV below r²SCAN+rVV10's, and its conduction-band bottom 0.13 eV above r²SCAN+rVV10's, whose gap is 0.98 eV with the supercell's settings. These values leave out spin–orbit coupling, which narrows the ground state's gap by 0.02 eV. Unless it is said below, a deep level stays put while those edges move, so its depth changes by that edge's shift.", "The defect is neutral at every Fermi level, with no level in the gap.", "At a charge of 0, it has 4 P at 2.55 Å, where Hg had 4 P at 2.56 Å.", "These energies put the crystal 43 meV per atom above its competing phases of other formulas, so it is taken as level with them, which narrows the chemical potentials' range or fixes them.", "With the Fermi level at the valence-band top, the formation energy is 1.23 eV at a charge of +2. By these runs that charge is never stable, and in a larger cell the defect may not keep it."], "on_the_method": {"known_error": "This sort of defect wasn't checked systematically, but donors' levels deeper than 0.1 eV were 0.4 eV from measured ones on average, and anion vacancies' 0.6 eV; formation energies were 0.5 eV off for Schottky and Frenkel pairs, nearly all in halides, and a like calculation of neutral oxygen vacancies was 0.8 eV off."}}, "run_times": {"this_property": ["Our DFT code, r²SCAN single point, 2 runs (8 atoms): 6 s (4×4×4 k-mesh) and 10 s (200 k-points) on 4 vCPUs (AMD EPYC).", "Our DFT code, r²SCAN single point with band energies, 2 runs (8 atoms, 4×4×4 k-mesh): 6 s (bands at 18 k-points) and 11 s (bands at 62 k-points) on 4 vCPUs (AMD EPYC).", "Our DFT code, HSE06 single point with band energies (8 atoms, 75 k-points, bands at 2 k-points): 27 s on 16 vCPUs (AMD EPYC 9R45).", "Our DFT code, r²SCAN single point with band energies (8 atoms, 5×5×5 k-mesh, bands at 4 k-points): 28 s on 4 vCPUs (AMD EPYC 7R43).", "Our DFT code, r²SCAN DFPT Γ-point phonons, permittivity and Born charges with their ground state (8 atoms, 128 k-points, 9×9×9 k-mesh for the density and further k-points of its own for the field's response): 85 s on 16 vCPUs (Intel Xeon).", "pydefect, finite-size charge corrections, 12 runs: 2 to 3 s each on 4 vCPUs (AMD EPYC), summing to 25 s.", "Its runs, timed or not, include those on the perfect crystal, and any on an element, but not those behind its hull of competing phases."]}}